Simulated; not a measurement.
{"formula": "K2CeW3O12", "space_group": "R-3m", "property": "orbital make-up of the electronic states", "method": {"name": "r²SCAN, with Löwdin's projections of the states", "program": "our DFT code", "known_error": "In our tests on 61 crystals, our DFT code and VASP agreed within 0.05 eV on a centre and 1 point on a share nine times in ten, but another choice of orbitals often changes a share by 10 to 60% of itself, and typically moves a centre by 0.1 eV, or by 0.3 for an early metal's d and 0.7 for a metal's p."}, "notes": ["Our DFT code projects the states on free atoms' orbitals, made orthogonal by Löwdin's method, and our own script averages over energy, so counts and shares are approximate.", "A shell's centre is the mean energy of the middle 80% of its filled states, over all its element's atoms, and its marks are the means around their 10% and 90% points. Its count includes its share of the bonds, so a formally empty shell has one too.", "What a shell has below the lowest energy that is counted, as in the 2s bands of N, O and F, is left out, so its count can be short.", "Energies are from the valence-band top, and states are counted down to −12 eV, or −17 for K 3p. A shell may have gaps between its marks, so its centre is a mean and needn't be a level. Weight in a distant band can pull a mark far out, and the centre too.", "The shares of the highest filled and the lowest empty state are means over any states that are degenerate with them. Those within 0.3 eV can differ, since a flatter band nearby can outweigh that state.", "The rest of the states lies in shells that aren't named, such as most elements' outer s, or in no orbital, as between the atoms. Most metals' empty p shells aren't projected on, so their neighbours' counts and shares take in part of that weight.", "The d shell of Ce is wide enough to take in part of the neighbours' states, so its weight in the filled states can be too high.", "These states are calculated without spin–orbit coupling, which would split Ce 4f and W 5d.", "The remaining notes are on the crystal's structure and ground state.", "The gap in r²SCAN is typically 20 to 30% too narrow, by our tests.", "With spin–orbit coupling a gap in r²SCAN is usually too narrow, so it needn't be nearer the real one than the gap without."], "values": {"filled_shells": {"K 3p": {"electrons_per_atom": 6.0, "centre_eV": -12.15, "lower_mark_eV": -12.2, "upper_mark_eV": -12.1}, "Ce 5d": {"electrons_per_atom": 1.4, "centre_eV": -2.72, "lower_mark_eV": -4.7, "upper_mark_eV": -1.0}, "Ce 4f": {"electrons_per_atom": 0.9, "centre_eV": -1.25, "lower_mark_eV": -3.2, "upper_mark_eV": -0.4}, "W 5d": {"electrons_per_atom": 3.0, "centre_eV": -4.27, "lower_mark_eV": -6.2, "upper_mark_eV": -2.4}, "O 2p": {"electrons_per_atom": 4.8, "centre_eV": -2.31, "lower_mark_eV": -5.0, "upper_mark_eV": -0.6}}, "shares_within_0.3_eV_of_the_valence_band_top_percent": {"O 2p": 95, "Ce 4f": 2, "the rest": 2}, "shares_within_0.3_eV_of_the_conduction_band_bottom_percent": {"Ce 4f": 91, "W 5d": 5, "O 2p": 3}, "shares_of_the_highest_filled_state_percent": {"O 2p": 93, "Ce 4f": 3, "the rest": 4}, "shares_of_the_lowest_empty_state_percent": {"Ce 4f": 83, "W 5d": 16, "O 2p": 2}}, "structure": {"cell": {"a": 7.382, "c": 18.83}, "sites": [["K", "6c", 0, 0, 0.3381], ["Ce", "3a", 0, 0, 0], ["W", "9d", 0.5, 0, 0.5], ["O", "18h", 0.1204, 0.8796, 0.1784], ["O", "18h", 0.1442, 0.8558, 0.9324]], "relaxed_in": "r²SCAN", "starting_structure": "a calculated one from the Alexandria database"}, "ground_state": {"method": "r²SCAN", "program": "our DFT code", "energy_above_hull_meV_per_atom": 84, "magnetic_order": "none"}, "notes_on_the_results": {"notes": ["The highest energy at which K 3p holds most of the states is −12.09 eV, and the next band begins 5.15 eV above that."]}, "run_times": {"this_property": ["Our DFT code, r²SCAN single point with density of states (18 atoms, 4×4×4 k-mesh, 9×9×9 k-mesh for the density of states): 44 s on 16 vCPUs (Intel Xeon)."]}}